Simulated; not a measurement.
{"formula": "NaLi3FeH6", "space_group": "R-3m", "property": "Mössbauer parameters", "of": {"nucleus": "57Fe"}, "method": {"name": "r²SCAN", "program": "dft", "known_error": "In our tests its isomer shifts missed 37 measured ones by 0.07 mm/s on average, and its splittings were typically a quarter off, but far more in FeSi, FeP and FeSe and where d orbitals are nearly degenerate."}, "notes": ["The parameters are for atoms at rest. Velocities are for the γ ray of 14.41 keV. The splitting has the sign of eQVzz, for the excited level's tabulated quadrupole moment Q of +160 mb (Stone, IAEA, INDC(NDS)-0833, 2021).", "The isomer shift is against α-iron, at room temperature, from the density at the nucleus by a straight line that is fitted to the measured shifts of 37 sites.", "The remaining notes are on the crystal's structure and ground state.", "The gap in r²SCAN is typically 20 to 30% too narrow, by our tests."], "structure": {"cell": {"a": 7.733, "c": 5.932}, "sites": [["Na", "3a", 0, 0, 0], ["Li", "9e", 0.5, 0, 0], ["Fe", "3b", 0, 0, 0.5], ["H", "18h", 0.0997, 0.9003, 0.6517]], "relaxed_in": "r²SCAN", "starting_structure": "a calculated one, made by putting other elements into a structure from the Materials Project or the Crystallography Open Database and relaxing it with the learned potential PET-OMat"}, "values": {"sites": {"Fe": {"isomer_shift_mm_per_s": 0.09, "quadrupole_splitting_mm_per_s": -0.06, "Vzz_1e21_V_per_m2": -0.36, "asymmetry": 0, "Vzz_axis": "along c"}}}, "ground_state": {"method": "r²SCAN", "program": "dft", "energy_above_hull_meV_per_atom": 0, "magnetic_order": "none"}, "notes_on_the_results": {"notes": ["By Löwdin's projections, Fe's d orbitals hold 7.26 electrons, and dxy + dx²−y² − (dxz + dyz)/2 − dz² is −0.06, with z along the axis of Vzz. These counts move charge from anions to cations, so they compare only between sites with like neighbours, and to about 0.03 electron. A positive imbalance makes Vzz more positive, but uneven p orbitals, which aren't counted, often outweigh it."]}, "run_times": {"this_property": ["r²SCAN single point with electric field gradients (11 atoms, 448 k-points): 15 s on 4 vCPUs (Intel Xeon).", "r²SCAN single point (11 atoms, 448 k-points): 13 s on 4 vCPUs (Intel Xeon).", "Together these used 1.9 vCPU-minutes."]}}